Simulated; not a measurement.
{"formula": "CuSiO3·H2O", "space_group": "R-3", "property": "relaxed structure and ground state", "method": {"name": "r²SCAN0", "program": "dft", "in_general": "The crystal is relaxed with density functional theory in a plane-wave PAW code, using r²SCAN0, a hybrid of r²SCAN with a quarter of exact exchange, with spin. DFT starts from a learned potential's guess (PET-MAD or PET-OMat) where that lies near the starting structure, and from the starting structure too where the guess goes far. A few collinear magnetic orders are tried wherever a moment survives, and the relaxation keeps the starting symmetry unless such an order lowers it. All this is at 0 K, for perfectly ordered crystals, without zero-point energy, spin–orbit coupling, a Hubbard U or long-range dispersion forces. Here r²SCAN relaxes each crystal first and searches its magnetic orders. r²SCAN0 then relaxes it again on a coarser k-mesh, and its energy is corrected to the usual mesh by the change that r²SCAN shows between the two. In HSE06, where we tested it, that leaves an error of about 2 meV per atom in an insulator, and up to 20 in a metal. Where both functionals give a crystal no moments and a gap of over 0.15 eV, and r²SCAN shows that the coarser mesh displaces its structure, that is corrected in the same way."}, "structure": {"cell": {"a": 14.524, "c": 7.715}, "sites": [["Cu", "18f", 0.0025, 0.4061, 0.4359], ["H", "18f", 0.0303, 0.1533, 0.9498], ["H", "18f", 0.0611, 0.8854, 0.1912], ["Si", "18f", 0.041, 0.8243, 0.5412], ["O", "18f", 0.0179, 0.7194, 0.4364], ["O", "18f", 0.0408, 0.859, 0.0742], ["O", "18f", 0.0659, 0.5588, 0.3813], ["O", "18f", 0.0717, 0.1802, 0.4162]], "relaxed_in": "r²SCAN0", "starting_structure": "a measured one from the Crystallography Open Database", "before_relaxation": {"space_group": "R-3", "cell": {"a": 14.566, "c": 7.778}, "sites": [["Cu", "18f", 0.0039, 0.4065, 0.437], ["H", "18f", 0.04, 0.146, 0.941], ["H", "18f", 0.053, 0.891, 0.18], ["Si", "18f", 0.0418, 0.8244, 0.5413], ["O", "18f", 0.0188, 0.7193, 0.4359], ["O", "18f", 0.0398, 0.8578, 0.0785], ["O", "18f", 0.0656, 0.5588, 0.3806], ["O", "18f", 0.0715, 0.1809, 0.4173]]}}, "values": {"volume_Å3_per_atom": 9.79, "density_g_per_cm3": 3.34, "formation_energy_eV_per_atom": -1.813, "band_gap_eV": 5.44, "least_direct_gap_eV": 6.27, "magnetic_order": "ferromagnetic", "net_spin_moment_μB_per_formula_unit": 1.0, "largest_atomic_spin_moment_μB": 0.81}, "measured": ["Measured at an unlisted temperature: a = 14.566 Å and c = 7.778 Å (Ribbe et al., American Mineralogist 62, 807, 1977; COD 9000576). The relaxed volume is 1.4% smaller. In the measured cell, the relaxed fractional coordinates put every atom but H within 0.04 Å of its measured place, and every H within 0.23 Å. A measured place of H is often rough, above all where it was found with X-rays, which hardly see H and put it too near the atom that it is bonded to."], "notes_on_the_results": {"notes": ["Relaxed CuSiO₃·H₂O: space group R-3, 48 atoms in the primitive cell, 9.79 Å³ per atom, 3.34 g/cm³", "Neighbours: Cu has 5 O (4 at 1.93 to 1.97 and 1 at 2.46 Å) [1 more O at 2.69 Å]. H1 has 1 O at 0.97 Å, and faces 1 O at 1.74 Å (O–H···O 157°). H2 has 1 O at 0.97 Å, and faces 1 O at 1.86 Å (O–H···O 174°). Si has 4 O (1 at 1.60, 1 at 1.61 and 2 at 1.64 Å) [SiO₄ tetrahedron, angles 106 to 113°]. O1 and O3 have 1 Si at 1.60 to 1.61 Å and 2 Cu at 1.93 to 1.97 Å. O2 has 2 H at 0.97 Å (110° apart) and 1 Cu at 2.46 Å. O4 has 2 Si at 1.64 Å (129° apart). The shortest Cu–Cu distance is 2.94 Å, Si–Si 2.96 Å and Cu–Si 3.09 Å.", "DFT ends in this structure both from the starting structure and from a learned potential's guess. Those two relaxations were in r²SCAN, from whose result r²SCAN0 went on.", "Formation energy: −1.813 eV per atom, from fcc Cu (space group Fm-3m), H₂ molecules, Si (space group Fd-3m) and O₂ molecules.", "Magnetism: ferromagnetic, with a net moment of 1.00 μB per formula unit (μ₀M = 0.149 T). The moments within atomic spheres, whose radii are about 0.4 of each atom's shortest bond and so grow with it, are Cu 0.81, O1 0.09, O3 0.08 μB. r²SCAN searched the magnetic orders from nine collinear starts, and its best with opposed spins was then relaxed in r²SCAN0 too. In r²SCAN0 that lies 1.5 meV per Cu above parallel spins. r²SCAN favours opposed spins, so an order that wasn't run in r²SCAN0 may lie lower than either. So that difference isn't given as the energy between orders. In r²SCAN itself, the best order with opposed spins lies 6.8 meV per Cu below parallel spins.", "r²SCAN had relaxed the crystal to 9.91 Å³ per atom.", "Band gap (r²SCAN0): 5.44 eV, from the top of the valence bands at Γ in the majority spin to the bottom of the conduction bands at a point near k = (0.11, 0, 0.44) in the other. The least direct gap within one spin is 6.27 eV, at a point near k = (0, 0.67, 0.33). On this structure r²SCAN's gap is 1.31 eV, and its least direct gap within one spin is 1.82 eV. Here k is in the reciprocal axes of the conventional cell."]}, "run_times": {"this_calculation": ["The learned potential PET-MAD, first guess at the structure, which DFT may not use (48 atoms): 19 s on 4 vCPUs (Intel Xeon).", "r²SCAN single point, 12 runs (48 atoms, spin-polarised): from 6 s (3×3×3 k-mesh, light settings) to 67 s (96 k-points) on 16 vCPUs, summing to 4.8 min.", "r²SCAN single point, 3 runs (48 atoms): from 17 s (3×3×3 k-mesh, light settings) to 32 s (5 k-points, spin-polarised) on 4 vCPUs (Intel Xeon), summing to 68 s.", "r²SCAN relaxation, 9 runs (48 atoms, spin-polarised): from 21 s (3×3×3 k-mesh, 7 steps) to 94 s (3×3×3 k-mesh, 6 steps) on 16 vCPUs, summing to 8.2 min.", "r²SCAN0 single point, 2 runs (48 atoms, 5 k-points, spin-polarised): 35 to 47 s each on 16 vCPUs (AMD EPYC).", "PBEsol+U single point, 4 runs (48 atoms, spin-polarised): from 11 s (5 k-points) to 36 s (8 k-points) on 4 vCPUs (Intel Xeon), summing to 85 s.", "PBEsol+U search for the lowest filling of the orbitals, 2 runs (48 atoms, spin-polarised, light settings): 79 s (8 k-points) and 2.7 min (5 k-points) on 4 vCPUs (Intel Xeon).", "r²SCAN0 single point, 2 runs (48 atoms, 5 k-points, spin-polarised): 3.1 to 4.1 min each on 16 vCPUs.", "r²SCAN0 relaxation, 2 runs (48 atoms, 5 k-points, spin-polarised): 94 s (6 steps) and 2.4 min (7 steps) on 16 vCPUs (AMD EPYC).", "r²SCAN single point with band energies, 2 runs (48 atoms, 112 k-points, spin-polarised): 27 s (bands at 49 k-points) and 29 s (bands at 11 k-points) on 16 vCPUs (AMD EPYC).", "r²SCAN0 single point with band energies (48 atoms, 3×3×3 k-mesh, bands at 2 k-points, spin-polarised): 95 s on 32 vCPUs (Intel Xeon).", "Together these used 8.4 vCPU-hours."]}}